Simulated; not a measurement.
{"material": "amorphous Al₆₇B₃₃ oxynitride with 24% N", "nominal_atomic_percent": {"Al": 28.64, "B": 14.11, "N": 13.74, "O": 43.51}, "how_its_cells_were_made": "The learned potential PET-MAD-S 1.6 cooled 6 melts of about 101 atoms (starting temperature 3200 to 4000 K) at 88 to 110 K/ps, with its pressure corrected to DFT's, to 45% of their starting temperature, and then to 300 K in a few ps. VASP, in r²SCAN+rVV10 without spin, then relaxed each glass's atoms and volume at 0 K. Springs kept the hot anions from pairing. So fast a quench leaves more disorder than a real glass has, and the composition may really crystallise or unmix.", "caution": "Some of these results are doubtful; see the notes after them.", "cells": 6, "density": {"method": "The volume that VASP's r²SCAN+rVV10 gave after the learned potential's quench.", "known_error": "It was 4% from the measured density (root mean square) in 45 oxide glasses and dense films.", "g_per_cm3": 2.75}, "thermal_conductivity": {"method": "Calculated by the harmonic theory of Allen and Feldman, in r²SCAN+rVV10 without spin, by our plane-wave PAW DFT code. That relaxed each cell's atoms again at its volume, to 0.003 eV/Å, and found its force constants by perturbation theory, at 500 eV and Γ. They were interpolated to 4×4×4 wavevectors, with the long-ranged forces of the Born charges. A mode's diffusivity sums its couplings to the others by the heat flux, and we gave that sum's delta function a Gaussian's standard deviation of 1.6 to 1.8 meV, which is four spacings of the lower half of the modes. The modes have Bose–Einstein statistics, and the structure is frozen at every temperature. Anharmonicity, the long free paths of sound waves, any electrons' heat and a film's interfaces are left out.", "known_error": "It usually reads low, and it failed its check on films. For about 55 bulk oxide glasses at room temperature, it gave a median 0.8 of the measured value, and 0.65 to 1.1 for eight in ten. About a quarter of those were measured as diffusivities, which we multiplied by our own heat capacities. For 19 oxide and nitride films the median was 0.8 too, but that range was 0.5 to 1.6, and it predicted the changes between one laboratory's films no better than assuming none. In–Zn and In–Ga–Zn oxides read 0.45 to 0.75, and no oxide of Hf or Zr could be checked. Other temperatures are nearly unchecked, and the cold values can be much lower still, as Si₃N₄'s was at 100 K.", "numerical_tests": "In tests on three to fourteen oxide cells each, other k-points, a higher cutoff or HSE06 moved the value at 300 K by under 2%. Twice the atoms moved Al₂O₃'s by 2%, and SiO₂'s by −1 ± 8%. VASP's force constants, with our own sum, agreed within 3% in two cells.", "at_300_k_w_per_m_k": 1.16, "its_standard_error_over_the_cells": 0.04, "by_cell_at_300_k_w_per_m_k": {"1": 1.15, "2": 0.966, "3": 1.24, "4": 1.23, "5": 1.21, "6": 1.18}, "thermal_diffusivity_at_300_k_mm2_per_s": 0.523, "by_temperature_w_per_m_k": {"100 K": 0.474, "150 K": 0.727, "200 K": 0.919, "250 K": 1.06, "300 K": 1.16, "400 K": 1.3, "500 K": 1.38, "600 K": 1.43}}, "minimum_thermal_conductivity": {"method": "Cahill and Pohl's formula, for comparison, with the speeds of sound from Voigt's averages of VASP's r²SCAN+rVV10 elastic constants. For those a learned potential proposed how the ions follow a strain.", "known_error": "For about 75 oxides and nitrides, the value at 300 K was a median 1.0 times the measured one, and 0.7 to 1.6 for eight in ten. Such cells' Young's moduli average about a fifth under the measured ones, so the speeds are probably a tenth low.", "longitudinal_and_transverse_speeds_km_per_s": [7.8, 4.26], "at_300_k_w_per_m_k": 1.4, "at_high_temperature_w_per_m_k": 1.8}, "thermodynamics": {"method": "Our harmonic sums over the same r²SCAN+rVV10 modes of our DFT code, at constant volume.", "known_error": "They weren't checked against measurements. They leave out anharmonicity, expansion, the glass transition and the configurational entropy.", "heat_capacity_j_per_g_k": {"100 K": 0.237, "150 K": 0.41, "200 K": 0.565, "250 K": 0.698, "300 K": 0.808, "400 K": 0.97, "500 K": 1.08, "600 K": 1.15}, "vibrational_entropy_at_300_k_j_per_k_and_mole_of_atoms": 12.2, "zero_point_energy_mev_per_atom": 106.0}, "vibrations": {"method": "Our sums over the same harmonic r²SCAN+rVV10 modes and Allen–Feldman diffusivities of our DFT code, with the cells pooled. A participation ratio is 1 where all atoms share a mode's energy equally.", "known_error": "They weren't checked against measurements. In four cells of various glasses, VASP's wavenumbers agreed within about 5 cm⁻¹ (root mean square). So small a cell describes the lowest band poorly, and overstates a localised mode's participation ratio.", "columns": ["per cent of the modes", "their mean diffusivity in mm²/s", "per cent of the conductivity at 300 K", "their mean participation ratio at Γ", "per cent of the infrared intensity at Γ, by the Born charges of every cell"], "by_wavenumber_per_cm": {"0 to 100": [2.5, 1.215, 9.8, 0.3, 0.3], "100 to 200": [10.5, 0.708, 23.0, 0.43, 1.2], "200 to 300": [12.6, 0.634, 23.1, 0.45, 2.5], "300 to 400": [12.1, 0.556, 17.5, 0.44, 5.1], "400 to 500": [9.9, 0.471, 10.5, 0.44, 6.0], "500 to 600": [10.3, 0.356, 7.0, 0.38, 9.5], "600 to 700": [11.0, 0.263, 4.5, 0.34, 13.8], "700 to 800": [9.4, 0.232, 2.7, 0.28, 13.2], "800 to 900": [6.6, 0.191, 1.2, 0.18, 8.6], "900 to 1000": [4.1, 0.14, 0.4, 0.13, 5.6], "1000 to 1100": [2.5, 0.057, 0.1, 0.07, 3.5], "1100 to 1200": [2.0, 0.117, 0.1, 0.07, 6.1], "1200 to 1300": [1.8, 0.096, 0.1, 0.07, 5.4], "1300 to 1400": [1.8, 0.116, 0.0, 0.06, 6.6], "1400 to 1500": [2.0, 0.128, 0.0, 0.05, 8.1], "1500 to 1600": [0.6, 0.169, 0.0, 0.03, 2.7], "1600 to 1700": [0.1, 0.025, 0.0, 0.02, 0.2], "1800 to 1900": [0.1, 0.027, 0.0, 0.02, 0.6], "1900 to 2000": [0.1, 0.113, 0.0, 0.02, 1.0]}}, "dielectric_response": {"method": "Perturbation theory in r²SCAN+rVV10 by our DFT code, on a shifted 2×2×2 mesh, with the ions' part from the harmonic modes at Γ. One soft mode can dominate that part in a cell, so these are medians over every cell.", "known_error": "These weren't themselves checked against measurements. In 356 oxide cells both constants were a median 2% above those of a method in VASP, whose static constant erred by about 25% against measured oxides. That one was 1.6 to 1.8 times too high for five of nine films with much La or Zr, and only 0.4 to 0.6 of the four highest measured constants, those of Nb₂O₅, SrTa₂O₆, LaLuO₃ and a bismuth borate.", "electronic_dielectric_constant": 2.96, "static_dielectric_constant": 7.64, "mean_born_charges_e": {"Al": 2.76, "B": 2.07, "N": -2.08, "O": -1.83}}, "notes_on_the_results": {"caution": ["In these cells, as last relaxed in r²SCAN+rVV10 by our DFT code, boron has only two neighbours within 2 Å at 4 of 86 sites. The learned potential's fast quench often leaves such atoms, which a real glass needn't have. In r²SCAN+rVV10, cells with them typically have a harmonic mode at 1,800 to 2,100 cm⁻¹, which cells without them lack."]}, "run_times": ["r²SCAN+rVV10 relaxation, perturbation theory with a field and Allen–Feldman sums in our DFT code, 6 runs (98 to 103 atoms): 283 to 351 s each on 16 vCPUs (AMD EPYC)."]}